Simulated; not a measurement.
{"formula": "La2CuO4", "space_group": "I4/mmm", "property": "surface energy and band edges", "of": {"face": "(1 0 1)", "terminations": ["O, with La at 0.64 Å beneath it as cut", "CuO, with O at 0.67 Å beneath it as cut"]}, "method": {"name": "r²SCAN on a slab, with HSE06 for the band edges that are marked so", "program": "dft", "known_error": "Magnets with a gap are untested, and on ten faces of other crystals ionisation energies were on average 0.8 eV too low in r²SCAN and 0.4 eV off in HSE06, and up to 1.7 and 1.1 too low."}, "notes": ["The slab was started in the crystal's magnetic order, and no other was tried at the face.", "The band edges are the crystal's own, and leave out the face's states in the gap, which either side may hold.", "The moments are sizes, for each element's outermost atoms, however deep those lie. Each is within a sphere whose radius is about 0.4 of its atom's shortest bond, so a change in that bond at the face changes the value by that alone.", "The cut breaks 23.1 La–O (2.63 to 2.74 Å) and 7.7 Cu–O (1.89 to 2.44 Å) bonds per nm², for the two new faces together.", "The slab's two sides differ, so its energy and stress are their means, and any pair of numbers is in the order of the terminations.", "The slab's atoms weren't shaken in DFT, so any distortion that orders the orbitals at the face may have been missed. In our tests with a U on six faces whose ions have a choice of orbitals, shaking lowered two surface energies, by 12 and 23%.", "The slab is bare and stoichiometric. A learned potential (PET-OMat) chose its cut and starting positions, from which r²SCAN relaxed it, with its middle held. A reconstruction may have been missed.", "The remaining notes are on the crystal's structure and ground state.", "A measured crystal that otherwise matches it is reported with a distortion to a lower symmetry, which the calculated one lacks.", "r²SCAN can choose the wrong magnetic order, or give one to a crystal that really has none."], "caution": "Some of these results are doubtful; see the notes after them.", "values": {"mean_surface_energy_J_per_m2": 0.96, "ionisation_energy_eV": [3.38, 4.65], "electron_affinity_eV": [2.52, 3.79], "ionisation_energy_hse06_eV": [4.55, 5.08], "electron_affinity_hse06_eV": [1.76, 2.3], "empty_surface_states_below_conduction_bottom_eV": 0.72, "mean_tensile_surface_stress_averaged_over_directions_N_per_m": 1.1, "outer_atoms_move_out_from_slab_middle_A": [{"O": -0.57}, {"O": 0.1, "Cu": 0.11}], "moment_within_spheres_of_topmost_atoms_μB": [{"Cu": 0.51}, {"Cu": 0.43}], "their_moment_within_spheres_in_the_crystal_μB": [{"Cu": 0.5}, {"Cu": 0.5}]}, "structure": {"cell": {"a": 3.784, "c": 13.182}, "sites": [["La", "4e", 0, 0, 0.3613], ["Cu", "2a", 0, 0, 0], ["O", "4c", 0, 0.5, 0], ["O", "4e", 0, 0, 0.1848]], "relaxed_in": "r²SCAN", "starting_structure": "a calculated one from the Materials Project", "slab": {"atoms": 70, "thickness_A": 18.2, "surface_cell": {"a": 7.11, "b": 7.57, "gamma": 74.6}}}, "ground_state": {"method": "r²SCAN", "program": "dft", "energy_above_hull_meV_per_atom": 29, "magnetic_order": "antiferromagnetic"}, "notes_on_the_results": {"notes": ["Relaxed in a learned potential, the crystal itself gains a little by distorting, which may have lowered this surface energy by up to 0.05 J/m².", "The slab has a gap of at most 0.3 eV. That may be because its faces have states of their own or charge passes between them, but also because its d or f electrons have filled other orbitals than in the crystal, so all its values are doubtful.", "HSE06 changes the step in potential across the face by 0.8 eV, far more than usual, so its band edges are less sure.", "The surface stress isn't converged with thickness: a thinner slab gives 1.3 N/m.", "The remaining notes are on the crystal's structure and ground state.", "The crystal lies 29 meV per atom above another structure of this formula, one from the Materials Project in space group I4/mmm too but with its atoms arranged differently.", "Without a U, the gap in r²SCAN of a compound with moments on an open d shell can be several times too narrow."]}, "run_times": {"this_property": ["The learned potential PET-OMat, first guess at the structure, which DFT may not use (14 atoms): 9 s on 4 vCPUs (AMD EPYC).", "The learned potential PET-OMat, screening and relaxations of candidate slabs, 4 runs: from 44 s (at most 96 atoms, 1 face) to 5.6 min (at most 200 atoms, 4 faces) on 16 vCPUs (AMD EPYC), summing to 12 min.", "r²SCAN single point, 17 runs (spin-polarised): from 9 s (14 atoms, 6×6×6 k-mesh) to 24 min (84 atoms, 16 k-points, cell with vacuum) on 16 vCPUs (AMD EPYC), summing to 1.7 h.", "r²SCAN single point, 2 runs (spin-polarised): 45 s (28 atoms, 9 k-points, cell with vacuum) and 50 s (14 atoms, 160 k-points) on 4 vCPUs (AMD EPYC).", "r²SCAN single point (84 atoms, 56 k-points, spin-polarised, cell with vacuum): 47 min on 32 vCPUs (AMD EPYC).", "r²SCAN relaxation in a fixed cell, 9 runs (spin-polarised, cell with vacuum): from 93 s (28 atoms, 25 k-points, 6 steps) to 44 min (42 atoms, 49 k-points, 7 steps) on 16 vCPUs, summing to 2.4 h.", "r²SCAN single point with band energies, 4 runs (spin-polarised, cell with vacuum): from 2.5 min (42 atoms, 36 k-points, bands at 28 k-points) to 30 min (84 atoms, 16 k-points, bands at 20 k-points) on 16 vCPUs (AMD EPYC), summing to 73 min.", "r²SCAN single point with band energies, 2 runs (14 atoms, bands at 1 k-point, spin-polarised): 12 s (36 k-points) and 22 s (162 k-points) on 4 vCPUs (AMD EPYC).", "HSE06 single point with band energies (14 atoms, 36 k-points, bands at 5 k-points, spin-polarised): 3.0 min on 16 vCPUs (AMD EPYC).", "HSE06 single point, 3 runs (spin-polarised, cell with vacuum): from 33 min (28 atoms, 9 k-points) to 82 min (42 atoms, 9 k-points) on 16 vCPUs (AMD EPYC), summing to 3.2 h.", "r²SCAN single point, with its SCF unconverged (84 atoms, 56 k-points, spin-polarised, cell with vacuum): 87 min on 32 vCPUs (AMD EPYC).", "r²SCAN single point, out of memory (84 atoms, 56 k-points, spin-polarised, cell with vacuum): 2 s on 32 vCPUs (AMD EPYC).", "HSE06 single point, unfinished (56 atoms, 6 k-points, spin-polarised, cell with vacuum): 5.0 h on 16 vCPUs (AMD EPYC).", "Together these used 292 vCPU-hours.", "These runs were for 5 cuts of its faces together."]}}